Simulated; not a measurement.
{"formula": "FeGe", "space_group": "P6/mmm", "property": "surface energy and work function", "of": {"face": "(1 0 -1 0)", "termination": "half a plane of FeGe, with Ge at 1.44 Å beneath it as cut"}, "method": {"name": "r²SCAN on a slab", "program": "dft", "known_error": "In our r²SCAN tests on four faces of Fe and Ni, work functions were 0.25 to 1.0 eV too low, and Fe's mean surface energy matched measurement; other magnets' are untested."}, "notes": ["The slab was started in the crystal's magnetic order, and no other was tried at the face.", "The surface stress is rough: in our test on one face of a metal, it went from 0.8 to 1.9 N/m with the mesh and the thickness.", "The moments are sizes, for each element's outermost atoms, however deep those lie. Each is within a sphere whose radius is about 0.4 of its atom's shortest bond, so a change in that bond at the face changes the value by that alone.", "The cut leaves half of one plane on each side, and a face that ends in a whole plane can have very different values.", "The cut breaks 19.6 Fe–Ge (2.49 to 2.50 Å) and 9.8 Fe–Fe (2.49 Å) bonds per nm², for the two new faces together.", "The slab is bare and stoichiometric. A learned potential (PET-OMat) chose its cut and starting positions, from which r²SCAN relaxed it. A reconstruction may have been missed, and no other thickness was tried.", "The remaining notes are on the crystal's structure and ground state.", "r²SCAN puts the magnetic metals Cr, Fe and Co too low in energy beside many of their compounds, so one that has been made can seem unstable, most of all where that element is among its competing phases.", "r²SCAN can give a metal moments that are too large, or that the real one lacks, and can choose the wrong order."], "caution": "The crystal's structure or ground state is in some doubt; see the notes after the results.", "structure": {"cell": {"a": 4.986, "c": 4.087}, "sites": [["Fe", "3f", 0.5, 0, 0], ["Ge", "1a", 0, 0, 0], ["Ge", "2d", "1/3", "2/3", 0.5]], "relaxed_in": "r²SCAN", "starting_structure": "a calculated one from the Materials Project", "slab": {"atoms": 36, "thickness_A": 13.0, "surface_cell": {"a": 4.99, "b": 8.17, "gamma": 90.0}}}, "values": {"surface_energy_J_per_m2": 1.28, "work_function_eV": 4.55, "tensile_surface_stress_averaged_over_directions_N_per_m": 1.3, "outer_atoms_move_out_from_slab_middle_A": {"Fe": -0.16, "Ge": 0.01}, "moment_within_spheres_of_topmost_atoms_μB": {"Fe": 2.58}, "their_moment_within_spheres_in_the_crystal_μB": {"Fe": 2.34}}, "ground_state": {"method": "r²SCAN", "program": "dft", "energy_above_hull_meV_per_atom": 58, "magnetic_order": "antiferromagnetic", "kind_of_order_is_decided_in_this_method": false}, "notes_on_the_results": {"notes": ["Another cut of this face gives 1.3 J/m², as the mean of its two sides.", "The remaining notes are on the crystal's structure and ground state.", "The magnetic order is undecided, since the lowest states are too close to rank with confidence."]}, "run_times": {"this_property": ["The learned potential PET-OMat, first guess at the structure, which DFT may not use (12 atoms): 7 s on 4 vCPUs (AMD EPYC).", "The learned potential PET-OMat, screening and relaxations of candidate slabs, 3 runs (at most 96 atoms): from 54 s (1 face) to 2.1 min (12 faces) on 16 vCPUs, summing to 4.0 min.", "r²SCAN relaxation in a fixed cell, 6 runs (spin-polarised, cell with vacuum): from 31 s (24 atoms, 64 k-points, 4 steps) to 3.6 min (48 atoms, 32 k-points, 4 steps) on 16 vCPUs (AMD EPYC), summing to 11 min.", "r²SCAN single point, 10 runs (spin-polarised): from 12 s (12 atoms, 968 k-points) to 2.8 min (48 atoms, 55 k-points, cell with vacuum) on 16 vCPUs (AMD EPYC), summing to 13 min.", "Together these used 7.5 vCPU-hours.", "These runs were for 6 cuts of its faces together."]}}